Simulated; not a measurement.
{"formula": "Hf5NbRh4", "space_group": "P4/mmm", "property": "Bader charges", "method": {"name": "r²SCAN, with Bader's analysis of the density", "program": "our DFT code", "known_error": "In our tests on over 100 crystals, our DFT code's and VASP's mean charges of an element differed by 0.01 e in the median, and by about 0.3 e at most, in perchlorates, where our DFT code's match a calculation with all the electrons."}, "notes": ["Sites are numbered by element in the order of the structure's list, and are given only where an element's atoms differ by 0.05 e or more.", "A Bader charge is not an oxidation state: in a salt it's usually smaller, and in an alloy it also counts how the atoms share the space.", "Our own script averages the atoms' charges, and gives any maximum of the density on a bond between two like atoms of a non-metal or metalloid to those atoms.", "Electrons between the atoms, as in an electride, count as an atom's unless the density has a maximum there.", "The values leave out spin–orbit coupling."], "structure": {"cell": {"a": 3.306, "c": 16.195}, "sites": [["Hf", "1a", 0, 0, 0], ["Hf", "2g", 0, 0, 0.1954], ["Hf", "2g", 0, 0, 0.3923], ["Nb", "1d", 0.5, 0.5, 0.5], ["Rh", "2h", 0.5, 0.5, 0.0965], ["Rh", "2h", 0.5, 0.5, 0.2877]], "relaxed_in": "r²SCAN", "starting_structure": "a calculated one from the Alexandria database"}, "values": {"mean_charges_e": {"Hf": 1.4, "Nb": -0.53, "Rh": -1.61}, "charges_of_unlike_sites_e": {"Hf1": 1.63, "Hf2": 1.64, "Hf3": 1.04}, "mean_basin_volumes_Å3": {"Hf": 14.2, "Nb": 20.7, "Rh": 21.4}}, "ground_state": {"method": "r²SCAN", "program": "our DFT code", "energy_above_hull_meV_per_atom": 43, "magnetic_order": "none"}, "run_times": {"this_property": ["Our DFT code, r²SCAN single point with Bader charges (10 atoms, 484 k-points): 38 s on 4 vCPUs (AMD EPYC)."]}}